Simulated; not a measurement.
{"formula": "Cd4TeSe3", "space_group": "P-43m", "property": "point defect", "of": {"defect": "interstitial H"}, "method": {"name": "r²SCAN+rVV10 supercell at one k-point, searched from several starting structures in PBEsol, corrected for its size, and set against HSE06's band edges, with the energies of the states that are stable or nearly so from a larger supercell of 96 atoms", "program": "VASP 6.6.1, with our DFT code for the band edges and the permittivity, and pydefect 0.10.1 for the correction", "known_error": "Hydrogen's levels were 0.07 eV from measured ones on average in eight semiconductors; formation energies were 0.5 eV off for Schottky and Frenkel pairs, nearly all in halides, and a like calculation of neutral oxygen vacancies was 0.8 eV off; those tests had no larger supercell."}, "notes": ["Charges from +1 to −1 were calculated, in a supercell of 48 atoms whose images lie 10.7 Å apart. There, at one mean-value k-point, away from Γ, VASP relaxed 15 defect structures with PBEsol, and then, with r²SCAN+rVV10, the best at each charge that the defect held. A relaxation stops, often at its first step in the second functional, once it is predicted to gain under 4 meV more in the first or 8 meV in the second, and that gain is counted. One that runs out of steps may have up to 50 meV left. The size correction (after Kumagai and Oba) uses a static permittivity of 10.2.", "H₂ is taken as no richer than at 1000 K and 1 bar, and all else is at 0 K.", "Only its likeliest places were calculated, so a lower one may have been missed. Only the nearest neighbours are listed, so longer bonds may be left out.", "The remaining notes are on the crystal's structure and ground state.", "Without spin–orbit coupling, a narrow gap in r²SCAN+rVV10 of a compound of Sb, Te, Hg or Tl can be too wide as well as too narrow.", "With spin–orbit coupling a gap in r²SCAN+rVV10 is usually too narrow, so it needn't be nearer the real one than the gap without."], "caution": "Some of these results are doubtful; see the notes after them.", "values": {"host_band_gap_eV": 1.4, "stable_charges": [1, -1], "transition_levels": [{"charges": "+1/-1", "above_valence_band_eV": 1.25, "below_conduction_band_eV": 0.15}], "formation_energy_with_fermi_level_at_valence_band_top_eV": {"+1": 0.66, "-1": 3.16}, "formation_energy_with_fermi_level_in_mid_gap_eV": 1.36, "growth_for_these_energies": {"favours_the_defect": "most", "chemical_potentials_from_elements_at_0_K_eV": {"H": -0.71}, "in_equilibrium_with": ["H₂ gas at 1000 K and 1 bar"]}}, "structure": {"cell": {"a": 6.206}, "sites": [["Cd", "4e", 0.2589, 0.2589, 0.2589], ["Te", "1a", 0, 0, 0], ["Se", "3c", 0, 0.5, 0.5]], "relaxed_in": "r²SCAN+rVV10", "starting_structure": "an ordered model of a disordered alloy, made by putting other elements into a structure from the Materials Project or the Crystallography Open Database and relaxing it with the learned potential PET-OMat"}, "ground_state": {"method": "r²SCAN+rVV10", "program": "our DFT code", "energy_above_hull_meV_per_atom": 11, "magnetic_order": "none"}, "notes_on_the_results": {"notes": ["Aligned by the mean electrostatic potential, HSE06's valence-band top lies 0.25 eV below r²SCAN+rVV10's, and its conduction-band bottom 0.23 eV above r²SCAN+rVV10's, whose gap is 0.92 eV with the supercell's settings. These values leave out spin–orbit coupling, which narrows the ground state's gap by 0.16 eV. Unless it is said below, a deep level stays put while those edges move, so its depth changes by that edge's shift.", "With r²SCAN+rVV10, VASP also relaxed the states that are stable or nearly so in a larger supercell, of 96 atoms whose images lie 15.2 Å apart, and corrected them likewise. That changed their energies by −0.01 eV at +1, −0.08 eV at 0 and −0.02 eV at −1. The results include those changes, while the structures and any other state's energy are the first cell's. Counting from the valence-band top, the first cell alone gave (+1/−1) at 1.25 eV.", "The level (+1/−1) takes more than one electron at once (negative U), and there the charge 0 lies 0.14 eV higher by a hydrogen-like estimate.", "At a charge of +1, it has 1 Se at 1.49 Å, and one Cd atom has moved 0.8 Å away from it. At a charge of −1, it has 3 Cd at 2.09 to 2.13 Å.", "Another form of this crystal is 3 meV per atom lower, so this one may be unstable to a distortion that this supercell can't hold."]}, "run_times": {"this_property": ["Our DFT code, r²SCAN single point, 2 runs (8 atoms): 8 s (54 k-points) and 12 s (256 k-points) on 4 vCPUs (AMD EPYC).", "Our DFT code, r²SCAN single point with band energies, 3 runs (8 atoms, 5×5×5 k-mesh): from 9 s (bands at 2 k-points) to 17 s (bands at 36 k-points) on 4 vCPUs (AMD EPYC), summing to 36 s.", "Our DFT code, HSE06 single point with band energies (8 atoms, 54 k-points, bands at 1 k-point): 26 s on 16 vCPUs (AMD EPYC).", "Our DFT code, r²SCAN DFPT Γ-point phonons, permittivity and Born charges with their ground state (8 atoms, 5×5×5 k-mesh, 7×7×7 k-mesh for the density and further k-points of its own for the field's response): 76 s on 16 vCPUs (AMD EPYC).", "pydefect, finite-size charge corrections, 18 runs: 2 to 5 s each on 4 vCPUs, summing to 42 s.", "Its runs, timed or not, include those on the perfect crystal, and any on an element, but not those behind its hull of competing phases."]}}